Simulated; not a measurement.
{"formula": "Cs2LiYBr6", "space_group": "Fm-3m", "property": "effective masses", "method": {"name": "r²SCAN+rVV10 without spin–orbit coupling or phonons, as the bare bands' conductivity masses, averaged over each edge's carriers at 300 K", "program": "The DFT code and BoltzTraP2 26.3.1", "known_error": "In our tests against HSE06 with spin–orbit coupling, r²SCAN's mean masses were 8% off for the electrons of 12 semiconductors and 13% off for the holes of nine, which were mostly too light."}, "notes": ["The distance to the next band is the least at one k-point, among the states within 0.1 eV of the edge.", "Spin–orbit coupling splits a degenerate valence top, and in our tests on nine cubic crystals made the holes' density-of-states mass 1.8 times lighter.", "The remaining notes are on the crystal's structure and ground state.", "The gap of a halide in r²SCAN+rVV10 is typically 25 to 35% too narrow, by our tests."], "structure": {"cell": {"a": 10.962}, "sites": [["Cs", "8c", 0.25, 0.25, 0.25], ["Li", "4a", 0, 0, 0], ["Y", "4b", 0.5, 0.5, 0.5], ["Br", "24e", 0.2472, 0, 0]], "relaxed_in": "r²SCAN+rVV10", "starting_structure": "a calculated one from the Materials Project"}, "values": {"electron_mass_mₑ": 1.5, "electron_density_of_states_mass_mₑ": 3.7, "effective_density_of_conduction_states_at_300_K_per_cm3": 1.8e+20, "conduction_bottom_at": "Γ", "distance_to_the_next_conduction_band_eV": 0.0, "hole_mass_mₑ": 1.6, "hole_density_of_states_mass_mₑ": 6.3, "effective_density_of_valence_states_at_300_K_per_cm3": 4e+20, "valence_top_at": "Γ", "distance_to_the_next_valence_band_eV": 0.0}, "ground_state": {"method": "r²SCAN+rVV10", "program": "dft", "energy_above_hull_meV_per_atom": 0, "magnetic_order": "none"}, "notes_on_the_results": {"notes": ["Three bands meet at the conduction bottom, to within 5 meV.", "Three bands meet at the valence top, to within 5 meV."]}, "run_times": {"this_property": ["r²SCAN+rVV10 single point with band energies, 3 runs (10 atoms, 3×3×3 k-mesh): from 5 s (bands at 1 k-point) to 11 s (bands at 17 k-points) on 4 vCPUs, summing to 23 s.", "r²SCAN+rVV10 single point with band energies, 4 runs (10 atoms, 3×3×3 k-mesh): from 4 s (bands at 76 k-points) to 13 s (bands at 320 k-points) on 16 vCPUs (AMD EPYC), summing to 37 s.", "BoltzTraP2, band interpolation and Boltzmann transport (10 atoms, 9 bands, 238 irreducible k-points): 14 s on 4 vCPUs (AMD EPYC).", "Together these used 12 vCPU-minutes."]}}